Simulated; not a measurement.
{"step": "cyclo[CCCHCHCHCH]* → CCHCHCHCHC*", "face": "Pt(111)", "about": "Part of a network of reactions for the thermal atomic layer deposition of Pt on itself. The slab was cut from the crystal at rev-vdW-DF2's lattice (a = 3.954 Å), and is 6.8 Å thick, with its lowest 50% of atoms held. In rev-vdW-DF2's tests of this slab with Cl, CO and an adatom, a finer k-mesh than the energies' moved an energy of adsorption by up to 0.02 eV (1.5%), a wider cell (where the site was the same) by 0.03 eV (1.7%), and more held layers by 0.04 eV (2.7%), where the percentages are of those energies' mean size.", "method": "Plane-wave PAW DFT in our DFT code. rev-vdW-DF2 made the structures and vibrations, from starts that learned potentials proposed, and r²SCAN+rVV10, optB88-vdW and RPBE are single points on those structures. optB88-vdW is close kin to rev-vdW-DF2, so their agreement shows little, and RPBE has no dispersion, so it binds large fragments too weakly. A star marks what is adsorbed. Each fragment is alone in its cell on a clean face, where a film that grows is crowded and rough. Energies are electronic, with no zero-point energy unless they say so. The slab is Pt76, with its lowest 38 atoms held, in a cell of 1.29 nm² by 25 Å, with a dipole correction. Its k-mesh is 2×2 shifted for structures and 3×3 shifted for energies, which are extrapolated from a Gaussian smearing of 0.2 eV. Each energy had a search for lower electronic states. rev-vdW-DF2's also tested for a magnet, and the other methods have spin only where it found one. Wavenumbers are with the slab held still, so by the reduced mass the stretch of a bond to one of its atoms is too low, by up to about half where that atom is much the lighter. Reactants and products are each at their lowest found, and apart, from runs that aren't among those timed here. Atoms count as bonded within 1.22 times the sum of their covalent radii plus 0.1 Å, and hollows of different stacking aren't told apart.", "search": "The learned potential PET-MAD began 18 scans and 40 guesses with the bonds half made, and refined the lowest, which it also tried at 24 other places. Another learned potential climbed from 32 copies of the lowest tops. DFT tried 4 of the lowest paths, and a lower one may exist. Moves between sites and conformers are taken to be faster than the step. One calculator jumped between all these structures, which is the likely cause of any warning on its trajectory's energy.", "known_errors": ["Against 15 barriers of small molecules on Ru, Rh, Ir and NiAl, derived from measurements (three are those of functionals that match molecular beams, one of them RPBE), the mean absolute error was 0.41 eV (46% of the mean size) in rev-vdW-DF2, 0.50 (55%) in r²SCAN+rVV10, 0.35 (39%) in optB88-vdW and 0.16 (18%) in RPBE. On average rev-vdW-DF2 put the 7 from the gas 0.56 eV (77%) too low, the 5 splittings on the surface 0.29 eV (31%) too low and the 3 recombinations 0.28 eV (22%) too high. In rev-vdW-DF2, 29 differences between them of over 0.2 eV (0.87 on average) were 58% off, and 86% had the right sign. So rev-vdW-DF2 missed our pass mark (0.2 eV and 25%, with differences under 50% off and 85% right in sign). RPBE met it. Trends between faces are barely tested. No measured case had a halogen, a precursor or a large ligand, or was on Mo or a silicide.", "A random 162 steps were searched again on PET-MAD alone, about three times as hard and from another seed. In rev-vdW-DF2 its top was over 0.1 eV lower (about 14% of a typical barrier) in 24, and that much higher in 11. Only 10 of the lower ones were converged saddles that lead to the products, and those were at most 0.5 eV lower.", "As a test of the program alone, VASP made r²SCAN+rVV10 single points on the same structures for 1099 steps of smaller fragments without spin. Its barriers differed from our DFT code's by a mean 0.004 eV (0.6% of their mean size), and by at most 0.03."], "outcome": "The top is a saddle that was converged on DFT's forces, with a negative curvature along its mode. DFT relaxations from its two sides gave the structures before and after it. Those could stop at 0.05 eV/Å, so either may be a shelf and no true minimum.", "top_above_the_reactants_eV": {"rev-vdW-DF2": 1.32, "r²SCAN+rVV10": 1.31, "optB88-vdW": 1.41, "RPBE": 1.39, "range": "0.10 eV, 7% of their mean size (0.10 eV without RPBE)"}, "reaction_energy_eV": {"rev-vdW-DF2": -0.12, "r²SCAN+rVV10": -0.22, "optB88-vdW": -0.06, "RPBE": -0.07, "range": "0.16 eV, 136% of their mean size (0.16 eV without RPBE)", "signs": "agree"}, "rates": {"about": "By transition-state theory, at kT/h over the highest in free energy of the top and the two sides, with no tunnelling, diffusion or count of equivalent paths. Where two fragments meet, a constant is per site, and is to be multiplied by both coverages. The adsorbate's atoms vibrate harmonically on a rigid slab, with imaginary modes and those under 50 cm⁻¹ raised to that, which understates the entropy of what is loosely bound.", "°C": [200, 300, 400], "forward": {"rev-vdW-DF2_zero_point_change_to_the_top_eV": -0.1, "rev-vdW-DF2_prefactor_over_the_top_at_300_°C_per_s": "7.3e+12", "log10_rate_constant_per_s": {"rev-vdW-DF2": [-0.2, 2.1, 3.8], "r²SCAN+rVV10": [-0.2, 2.2, 3.8], "optB88-vdW": [-1.2, 1.4, 3.1], "RPBE": [-1.0, 1.5, 3.2], "range": [1.0, 0.8, 0.7], "range_without_RPBE": [1.0, 0.8, 0.7]}}, "backward": {"rev-vdW-DF2_zero_point_change_to_the_top_eV": -0.05, "rev-vdW-DF2_prefactor_over_the_top_at_300_°C_per_s": "1.5e+13", "log10_rate_constant_per_s": {"rev-vdW-DF2": [-1.6, 1.0, 2.9], "r²SCAN+rVV10": [-2.7, 0.1, 2.1], "optB88-vdW": [-2.0, 0.7, 2.6], "RPBE": [-1.9, 0.8, 2.7], "range": [1.1, 0.9, 0.8], "range_without_RPBE": [1.1, 0.9, 0.8]}}}, "in_rev-vdW-DF2": {"apart": {"cyclo[CCCHCHCHCH]*": "C to 2 Pt (×2)", "CCHCHCHCHC*": "C to 3 Pt (×2)"}, "along_the_path": {"before": {"eV_against_the_top_on_the_structures_mesh": -1.31, "parting_C1–C2_Å": 1.42, "bonded": "C to 1 Pt; C to 2 Pt"}, "top": {"eV_against_the_top_on_the_structures_mesh": 0.0, "parting_C1–C2_Å": 1.89, "bonded": "C to 3 Pt (×2)"}, "after": {"eV_against_the_top_on_the_structures_mesh": -0.29, "parting_C1–C2_Å": 2.43, "bonded": "C to 3 Pt (×2)"}}, "at_the_top": {"bonds_to_the_slab_Å": {"C1–Pt(s)": [2.04, 2.12, 2.13], "C2–Pt(s)": [2.04, 2.13, 2.15]}, "own_bonds_Å": {"C1–C2": 1.89, "C2–C3": 1.43, "C3–C5": 1.37, "C5–C7": 1.41, "C1–C9": 1.43, "C7–C9": 1.37}, "bader_charge_e": -0.2, "bader_charges_e": {"C1": -0.23, "C2": -0.25, "C3": 0.02, "C5": 0.01, "C7": 0.01, "C9": 0.02}, "work_function_eV": {"clean": 5.95, "with_it": 5.05}, "d_band_centre_of_the_bonded_atoms_when_clean_eV": -2.18, "largest_move_of_a_slab_atom_Å": 0.31, "wavenumbers_cm-1": "243i 74 91 144 250 258 282 347 400 562 566 576 693 769 889 918 957 976 1055 1120 1191 1211 1365 1391 1490 1560 3037 3045 3087 3101", "structure_Å": "C1 0.00 0.00 1.39; C2 -0.77 -1.72 1.36; C3 -0.98 -2.18 2.70; H4 -1.43 -3.18 2.79; C5 -0.68 -1.51 3.86; H6 -0.91 -2.00 4.81; C7 -0.10 -0.23 3.88; H8 0.11 0.25 4.83; C9 0.21 0.45 2.73; H10 0.66 1.45 2.82; Pt(s) -1.79 -0.21 0.26; Pt(s) 1.06 -1.45 0.26; Pt(s) 0.58 1.37 -0.01; Pt(s) -1.35 -3.11 0.00"}}, "run_times": ["a search for a fragment's poses with the learned potential PET-MAD (86 atoms): 776 s on 16 vCPUs (AMD EPYC).", "a search for a step's saddles with the learned potential PET-MAD (86 atoms): 819 s on 16 vCPUs (Intel Xeon).", "rev-vdW-DF2 search for a saddle and its ends in our DFT code, with the learned potential PET-MAD choosing the steps, 2 runs (86 atoms): 677 to 1,237 s each on 16 vCPUs (AMD EPYC).", "rev-vdW-DF2 relaxation of a slab in our DFT code (76 atoms): 85 s on 16 vCPUs (Intel Xeon).", "rev-vdW-DF2 single point on a slab in our DFT code, with a search for lower electronic states, 3 runs (76 to 86 atoms): 26 to 485 s each on 16 vCPUs (AMD EPYC).", "r²SCAN+rVV10 single point on a slab in our DFT code, with a search for lower electronic states, 2 runs (76 to 86 atoms): 201 to 341 s each on 16 vCPUs (AMD EPYC).", "optB88-vdW single point on a slab in our DFT code, with a search for lower electronic states, 2 runs (76 to 86 atoms): 96 to 106 s each on 16 vCPUs (AMD EPYC).", "RPBE single point on a slab in our DFT code, with a search for lower electronic states, 2 runs (76 to 86 atoms): 72 to 88 s each on 16 vCPUs (AMD EPYC, Intel Xeon).", "searches for saddles and their ends with a learned potential, and not DFT (86 atoms): 15 s on one shared H100.", "rev-vdW-DF2 force constants of an adsorbate by finite differences in our DFT code, 2 runs (86 atoms): 1,266 to 1,309 s each on 16 vCPUs (Intel Xeon)."]}